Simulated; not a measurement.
{"formula": "Fe2P2O7", "space_group": "P-1", "property": "relaxed structure and formation energy", "method": {"name": "r²SCAN+U (U = 2.5 eV on Fe)", "program": "dft", "known_error": "On oxides and halides with a U in our tests, it missed measured formation enthalpies by 0.03 eV per atom and volumes by 1% on average. Its competing phases and elements may have used any of our builds. Put on one zero, their energies agreed within 0.13 meV per atom in nine of ten, but about one magnetic run in fifty ended in another state."}, "notes": ["The hull is built from a list of measured and predicted phases of these elements, in the same method. Most of those were relaxed by a learned potential and then loosely by DFT, which in a few left the potential's cell as it was.", "The energies of the metals with a U, and of O₂, F₂ and Cl₂, each have a shift that is fitted to measured formation enthalpies.", "A label such as O1 counts that element's sites, in the structure's order.", "The formation energy is relative to Fe's fitted energy, black P (measured enthalpies usually start from red P or else from white P, which lies higher) and O₂'s fitted energy.", "Its gap is called direct or indirect in the zone of the magnetic cell, which is twice as large as the crystal's primitive cell and folds its bands.", "In our tests on oxides, the gap in r²SCAN with a U missed measured ones by 0.5 eV on average, and was about as often too wide as too narrow.", "r²SCAN+U can choose the wrong magnetic order, or give one to a crystal that really has none."], "caution": "Some of these results are doubtful; see the notes after them.", "values": {"formation_energy_eV_per_atom": -2.227, "energy_above_hull_meV_per_atom": 0, "band_gap_eV": 3.49, "gap_is_direct": false, "least_direct_gap_eV": 3.54, "density_g_per_cm3": 3.85, "volume_Å3_per_atom": 11.21, "magnetic_order": "antiferromagnetic", "kind_of_order_is_decided_in_this_method": true, "net_moment_μB_per_formula_unit": 0.0, "dimensions_of_bonding": 3, "is_polar": false, "nearest_neighbours_Å": {"P–O": 1.52, "Fe–O": 2.0}, "neighbours": {"Fe": "6 O (5 at 2.00 to 2.17 and 1 at 2.50 Å)", "P": "4 O (3 at 1.52 and 1 at 1.58 Å)", "O1": "2 P at 1.58 Å (180° apart)", "O2": "1 P at 1.52 Å and 2 Fe at 2.06 and 2.17 Å", "O3": "1 P at 1.52 Å and 2 Fe at 2.00 and 2.50 Å", "O4": "1 P at 1.52 Å and 2 Fe at 2.16 and 2.17 Å"}, "shortest_distances_of_other_pairs_Å": {"Fe–Fe": 3.24}, "lowest_mixture_of_other_formulas": [{"formula": "Fe3(PO4)2", "space_group": "P2_1/c", "share_of_atoms": 0.591, "formation_energy_eV_per_atom": -2.156, "structure_is_from": "the Materials Project"}, {"formula": "FeP2O6", "space_group": "C2/c", "share_of_atoms": 0.409, "formation_energy_eV_per_atom": -2.291, "structure_is_from": "the Materials Project"}], "energy_above_that_mixture_meV_per_atom": -16}, "measured": ["Measured at an unlisted temperature: a = 4.495 Å, b = 5.258 Å, c = 5.485 Å, α = 103.65°, β = 97.97° and γ = 99.02° (Henry et al., Journal of Applied Crystallography, 2003; COD 2300034). The relaxed volume is 0.8% larger. In the measured cell, the relaxed fractional coordinates put every atom within 0.03 Å of its measured place.", "The calculation began from the structure of COD 8103721 (Zeitschrift für Kristallographie 159, 255, 1982).", "Measured: volume 11.12 Å³/atom (diffraction)."], "structure": {"cell": {"a": 4.502, "b": 5.254, "c": 5.525, "alpha": 103.67, "beta": 97.92, "gamma": 99.14}, "sites": [["Fe", "2i", 0.4825, 0.3184, 0.6994], ["P", "2i", 0.0915, 0.7843, 0.7868], ["O", "1a", 0, 0, 0], ["O", "2i", 0.2125, 0.3812, 0.3699], ["O", "2i", 0.2761, 0.9355, 0.6356], ["O", "2i", 0.2788, 0.6226, 0.9196]], "relaxed_in": "r²SCAN+U (U = 2.5 eV on Fe)", "before_relaxation": {"source": "a measured one from the Crystallography Open Database", "space_group": "P1", "cell": {"a": 4.488, "b": 5.255, "c": 5.517, "alpha": 103.81, "beta": 98.33, "gamma": 98.73}, "sites": [["Fe", "1a", 0, 0, 0], ["Fe", "1a", 0.0344, 0.3593, 0.5997], ["P", "1a", 0.4276, 0.8921, 0.5151], ["P", "1a", 0.6088, 0.4679, 0.0938], ["O", "1a", 0.2376, 0.0523, 0.3748], ["O", "1a", 0.2416, 0.7513, 0.6758], ["O", "1a", 0.3036, 0.3063, 0.9318], ["O", "1a", 0.5326, 0.7273, 0.2638], ["O", "1a", 0.7316, 0.0613, 0.6708], ["O", "1a", 0.7856, 0.6283, 0.9558], ["O", "1a", 0.7926, 0.3053, 0.2158]]}}, "notes_on_the_results": {"notes": ["DFT reaches this structure both by itself and after a learned potential has taken the relaxation's first steps. Its relaxation looked for no distortion of lower symmetry, except any that an order of spins or orbitals brings. A separate calculation of its harmonic phonons, in the same method, gave an imaginary mode. That may mean that the crystal would distort at 0 K, but in a metal or a magnet it can also be only an error of that calculation. These values are for the structure as given.", "The crystal's relaxation began in space group P1 with 11 atoms in the primitive cell, and ended within 0.03 Å of the higher symmetry of space group P-1.", "Through its 6 O, Fe shares edges with 3 Fe, and corners with 6 P. Through its 4 O, P shares corners with 6 Fe and 1 P (P–O–P 180°).", "Another structure of this formula, a measured one (COD 4000291) in space group P2_1/c, lies 3 meV per atom below the crystal, which counts as a tie, and has nearly the same volume.", "The relaxed crystal is itself among the listed phases, one from the Materials Project, and the Materials Project or the COD lists a sample in its space group.", "Occupations of the d shells' natural orbitals, out of 1 for each spin, with U = 2.5 eV on Fe: Fe, majority 1.00 × 4, 0.99 and minority 0.99, 0.10, 0.06, 0.03 × 2.", "The electrons with a U may settle in several states, and this is the lowest that a search found in this cell."]}, "run_times": {"relaxation_and_ground_state": ["r²SCAN+U single point, 12 runs: from 8 s (11 atoms, 80 k-points, light settings) to 38 s (11 atoms, 96 k-points, spin-polarised) on 4 vCPUs (AMD EPYC), summing to 4.4 min.", "r²SCAN+U single point, 14 runs (22 atoms, spin-polarised, light settings): from 8 s (40 k-points) to 13 s (48 k-points) on 16 vCPUs (AMD EPYC), summing to 2.5 min.", "r²SCAN+U search for the lowest filling of the orbitals, 3 runs (spin-polarised, light settings): from 24 s (22 atoms, 16 k-points) to 55 s (11 atoms, 24 k-points) on 4 vCPUs (AMD EPYC), summing to 2.2 min.", "r²SCAN+U relaxation, 6 runs (spin-polarised): from 17 s (11 atoms, 54 k-points, 8 steps) to 49 s (22 atoms, 180 k-points, 2 steps) on 16 vCPUs (AMD EPYC), summing to 3.0 min.", "r²SCAN+U single point with band energies, 2 runs (22 atoms, 180 k-points, spin-polarised): 22 s (bands at 46 k-points) and 39 s (bands at 147 k-points) on 16 vCPUs (AMD EPYC).", "Together these used 2.2 vCPU-hours."]}}